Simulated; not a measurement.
{"formula": "TiFeSi2", "space_group": "Pbam", "property": "magnetic ground state among collinear orders", "method": {"name": "r²SCAN", "program": "dft", "known_error": "On metals of V to Ni other than oxides and halides in our tests, it told rightly whether a magnet has a net moment or is an antiferromagnet in 82 of 96, made strong magnets' net moments 14% too large on average, and gave moments to 13 of 22 that have no magnetic order. Its competing phases and elements may have used any of our builds. Put on one zero, their energies agreed within 0.13 meV per atom in nine of ten, but about one magnetic run in fifty ended in another state."}, "notes": ["The moments are spins alone, and a site's is that within a sphere whose radius is about 0.4 of its atom's shortest bond.", "A label such as Ti2 counts that element's sites, in the structure's order.", "Plain r²SCAN's moments in the antiferromagnetic metals that we tested were about right where the measured ones are large, but 1 to 2 μB too high where those are about 2 μB or less. Plain r²SCAN also gives moments, small or large, to many metals that have no magnetic order."], "caution": "Some of these results are doubtful; see the notes after them.", "values": {"magnetic_order": "antiferromagnetic", "kind_of_order_is_decided_in_this_method": true, "net_moment_μB_per_formula_unit": 0.0, "site_moments_μB": {"Ti2": [0.25, -0.25], "Fe1": [1.67, -1.67], "Fe2": [1.24, -1.24], "Si5": [0.03, -0.03]}, "list_of_orders": [{"order": "the ground state's order (spins opposed in none of the Fe1–Fe2 pairs at 2.45 Å, all of the Fe1–Fe1 pairs at 3.75 Å, all of the Fe2–Fe2 pairs at 3.83 Å and none of the Fe1–Fe2 pairs at 4.24 Å)", "energy_meV_per_magnetic_atom": -18.4}, {"order": "spins opposed in none of the Fe1–Fe2 pairs at 2.45 Å, none of the Fe1–Fe1 pairs at 3.75 Å, all of the Fe2–Fe2 pairs at 3.83 Å and none of the Fe1–Fe2 pairs at 4.24 Å", "energy_meV_per_magnetic_atom": -6.8}, {"order": "spins opposed in none of the Fe1–Fe2 pairs at 2.45 Å, all of the Fe1–Fe1 pairs at 3.75 Å, all of the Fe2–Fe2 pairs at 3.83 Å and half of the Fe1–Fe2 pairs at 4.24 Å", "energy_meV_per_magnetic_atom": -5.1}, {"order": "parallel spins", "energy_meV_per_magnetic_atom": 0}, {"order": "spins opposed in all of the Fe1–Fe2 pairs at 2.45 Å, all of the Fe1–Fe1 pairs at 3.75 Å, all of the Fe2–Fe2 pairs at 3.83 Å and none of the Fe1–Fe2 pairs at 4.24 Å", "energy_meV_per_magnetic_atom": 65}]}, "structure": {"cell": {"a": 8.588, "b": 9.379, "c": 7.628}, "sites": [["Ti", "4g", 0.1704, 0.1796, 0], ["Ti", "8i", 0.1709, 0.4554, 0.2378], ["Fe", "4e", 0, 0, 0.2451], ["Fe", "8i", 0.0859, 0.7496, 0.2492], ["Si", "4g", 0.0372, 0.6211, 0], ["Si", "4g", 0.1276, 0.8969, 0], ["Si", "4h", 0.0369, 0.6241, 0.5], ["Si", "4h", 0.1254, 0.9049, 0.5], ["Si", "8i", 0.1671, 0.1835, 0.3465]], "relaxed_in": "r²SCAN", "starting_structure": "a measured one from the Crystallography Open Database"}, "ground_state": {"method": "r²SCAN", "program": "dft", "energy_above_hull_meV_per_atom": 0}, "notes_on_the_results": {"notes": ["By their coarse meshes of k-points, the list's energies can be several meV off.", "Spins are parallel out to 2.46 Å, and opposed in all of the Fe1–Fe1 pairs at 3.74 Å and in all of the Fe2–Fe2 pairs at 3.80 Å. The spins form alternating (001) layers, 3.9 Å apart.", "This is the lowest state found from 77 collinear starts. The list's distances and energies, per Fe, are from rougher runs with fewer k-points, on the structure relaxed from parallel spins. With the two compared states relaxed and with the full k-points, this state lies 21 meV per Fe below parallel spins. The list leaves out further states, from −3.9 up."]}}